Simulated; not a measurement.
{"formula": "KTl2SnBr6", "space_group": "P2_1/c", "property": "Bader charges", "method": {"name": "r²SCAN+rVV10, with Bader's analysis of the density", "program": "our DFT code", "known_error": "In our tests on over 100 crystals, our DFT code's and VASP's mean charges of an element differed by 0.01 e in the median, and by about 0.3 e at most, in perchlorates, where our DFT code's match a calculation with all the electrons."}, "notes": ["A Bader charge is not an oxidation state: in a salt it's usually smaller, and in an alloy it also counts how the atoms share the space.", "Our own script averages the atoms' charges, and gives any maximum of the density on a bond between two like atoms of a non-metal or metalloid to those atoms.", "The values leave out spin–orbit coupling.", "The remaining notes are on the crystal's structure and ground state.", "r²SCAN+rVV10 can choose the wrong magnetic order, or give one to a crystal that really has none."], "caution": "The crystal's structure or ground state is in some doubt; see the notes after the results.", "structure": {"cell": {"a": 7.284, "b": 8.509, "c": 12.769, "beta": 121.14}, "sites": [["K", "2a", 0, 0, 0], ["Tl", "4e", 0.1973, 0.098, 0.7482], ["Sn", "2d", 0.5, 0, 0.5], ["Br", "4e", 0.131, 0.1595, 0.4523], ["Br", "4e", 0.2868, 0.713, 0.4286], ["Br", "4e", 0.4088, 0.0561, 0.2638]], "relaxed_in": "r²SCAN+rVV10", "starting_structure": "a calculated one from the Alexandria database"}, "values": {"mean_charges_e": {"K": 0.84, "Tl": 0.7, "Sn": 1.46, "Br": -0.62}, "mean_basin_volumes_Å3": {"K": 21.3, "Tl": 32.0, "Sn": 18.4, "Br": 39.1}}, "ground_state": {"method": "r²SCAN+rVV10", "program": "our DFT code", "energy_above_hull_meV_per_atom": 69, "magnetic_order": "antiferromagnetic", "kind_of_order_is_decided_in_this_method": false}, "notes_on_the_results": {"notes": ["The remaining notes are on the crystal's structure and ground state.", "The magnetic order is undecided, since the lowest states are too close to rank with confidence. The spins lie 7.3 Å or more apart and hardly couple, so they would be paramagnetic at all but the lowest temperatures.", "The gap depends on the order: in r²SCAN+rVV10 and on the same k-points, another state, with a net moment of 1.0 μB per formula unit, has a gap that is 0.05 eV narrower.", "The ground state's band edges weren't searched for again with spin–orbit coupling, so its gap with that may be too wide.", "In r²SCAN+rVV10, a gap as narrow as this crystal's is often half the real one, or less."]}, "run_times": {"this_property": ["Our DFT code, r²SCAN+rVV10 single point with Bader charges (40 atoms, 36 k-points, spin-polarised): 2.4 min on 16 vCPUs (Intel Xeon)."]}}